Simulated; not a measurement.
{"formula": "Ba2Pd6InSn", "space_group": "C2/m", "property": "orbital make-up of the electronic states", "method": {"name": "r²SCAN, with Löwdin's projections of the states", "program": "our DFT code", "known_error": "In our tests on 61 crystals, our DFT code and VASP agreed within 0.05 eV on a centre and 1 point on a share nine times in ten, but another choice of orbitals often changes a share by 10 to 60% of itself, and typically moves a centre by 0.1 eV, or by 0.3 for an early metal's d and 0.7 for a metal's p."}, "notes": ["Our DFT code projects the states on free atoms' orbitals, made orthogonal by Löwdin's method, and our own script averages over energy, so counts and shares are approximate.", "A shell's centre is the mean energy of the middle 80% of its filled states, over all its element's atoms, and its marks are the means around their 10% and 90% points. Its count includes its share of the bonds, so a formally empty shell has one too.", "Energies are from the Fermi level, and states are counted down to −12 eV, or −17 for Ba 5p, In 5s, In 5p, Sn 5s and Sn 5p. A shell may have gaps between its marks, so its centre is a mean and needn't be a level. Weight in a distant band can pull a mark far out, and the centre too.", "Densities of states are of both spins, and are converged to about 5%, except beside narrow peaks and in dips. Those at the Fermi level are averaged over about 0.1 eV, so beside a steep edge they take in its tail.", "The rest of the states lies in shells that aren't named, such as most elements' outer s, or in no orbital, as between the atoms. Most metals' empty p shells aren't projected on, so their neighbours' counts and shares take in part of that weight.", "The empty d shell of Ba is projected on for the shares, and not for the counts.", "The d shell of Ba is wide enough to take in part of the neighbours' states, so its weight at the Fermi level can be too high.", "These states are calculated without spin–orbit coupling, which would split Ba 5p, In 5p and Sn 5p."], "structure": {"cell": {"a": 12.867, "b": 5.726, "c": 8.879, "beta": 132.92}, "sites": [["Ba", "4i", 0.2518, 0, 0.7977], ["Pd", "4i", 0.2494, 0, 0.3967], ["Pd", "8j", 0.0245, 0.2455, 0.2792], ["In", "2a", 0, 0, 0], ["Sn", "2d", 0, 0.5, 0.5]], "relaxed_in": "r²SCAN", "starting_structure": "a calculated one from the Alexandria database"}, "values": {"filled_shells": {"Ba 5p": {"electrons_per_atom": 6.0, "centre_eV": -13.69, "lower_mark_eV": -13.8, "upper_mark_eV": -13.5}, "Pd 4d": {"electrons_per_atom": 9.5, "centre_eV": -2.74, "lower_mark_eV": -4.1, "upper_mark_eV": -1.5}, "In 5s": {"electrons_per_atom": 1.3, "centre_eV": -6.0, "lower_mark_eV": -6.9, "upper_mark_eV": -2.1}, "In 5p": {"electrons_per_atom": 2.2, "centre_eV": -2.49, "lower_mark_eV": -5.2, "upper_mark_eV": -0.5}, "Sn 5s": {"electrons_per_atom": 1.4, "centre_eV": -8.0, "lower_mark_eV": -8.7, "upper_mark_eV": -3.1}, "Sn 5p": {"electrons_per_atom": 2.9, "centre_eV": -2.95, "lower_mark_eV": -5.2, "upper_mark_eV": -0.5}}, "states_at_the_fermi_level_per_eV_per_atom": 0.35, "mean_states_per_eV_per_atom_in_ranges_from_the_fermi_level": {"−1.5 to 0 eV": 0.56, "−0.3 to 0 eV": 0.25, "0 to 0.3 eV": 0.43, "0 to 1.5 eV": 0.45}, "shares_at_the_fermi_level_percent": {"Pd 4d": 31, "Sn 5p": 18, "In 5p": 13, "Ba 5d": 12, "In 5s": 1, "Sn 5s": 1, "the rest": 23}, "states_at_the_fermi_level_per_eV_per_atom_of_its_element": {"Ba 5d": 0.22, "Pd 4d": 0.18, "In 5s": 0.051, "In 5p": 0.45, "Sn 5s": 0.041, "Sn 5p": 0.64}}, "ground_state": {"method": "r²SCAN", "program": "our DFT code", "energy_above_hull_meV_per_atom": 54, "magnetic_order": "none"}, "notes_on_the_results": {"notes": ["Within 1.5 eV of the Fermi level the density of states, per eV and atom and averaged over about 0.1 eV, is highest (1.27) at the lower end of that range. Within 1.5 eV of the Fermi level it is lowest (0.22) at −0.25 eV."]}, "run_times": {"this_property": ["Our DFT code, r²SCAN single point with density of states, 2 runs (10 atoms, 7×7×7 k-mesh, 14×14×14 k-mesh for the density of states): 83 s each on 16 vCPUs (AMD EPYC).", "Of these, the runs added for the analysis of the shells (methods run: r²SCAN) used 22 vCPU-minutes.", "Of these, the runs added for the analysis of the Fermi level (methods run: r²SCAN) used 22 vCPU-minutes.", "A calculation may also rest on runs that weren't added for it."]}}